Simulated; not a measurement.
{"title": "Dissociative adsorption, on Mo(110), with half a layer of O in threefold hollows (2×1): SiMe₃(NMe₂) dissociates at its bond to NMe₂", "sort": "dissociative adsorption", "process": "Steps of this sort occur in an inhibitor's adsorption for area-selective deposition. These molecules and this surface are one of many combinations that were calculated for comparison, and need not be a working process.", "equation": "SiMe₃(NMe₂) → SiMe₃* + NMe₂*", "notation": "A star marks what is bound to the surface. Me is methyl and NMe₂ is dimethylamido.", "surface": "Mo(110), with half a layer of O in threefold hollows (2×1)", "molecules": ["SiMe₃(NMe₂), (dimethylamino)trimethylsilane (DMATMS)"], "series": [{"series": "on several surfaces: SiMe₃(NMe₂) dissociates at its bond to NMe₂", "what_changes": "the surface", "here": "Mo(110), with half a layer of O in threefold hollows (2×1)"}], "method": {"slab": "The slab was cut from the bulk crystal, with 4 atomic layers. The lowest 2 are held at the bulk's places. The cell has r²SCAN+rVV10's own lattice constants. The pattern of O is borrowed from W(110). For this record DFT relaxed all but the 32 held atoms of the slab's 72 (Mo₆₄O₈), in a periodic cell of 10.89 by 10.89 Å at 109° (1.12 nm²) that is 27.5 Å high.", "dft": "Plane-wave PAW DFT in our DFT code, with a cutoff of 540 eV (around which the plane waves fade out), a 3×3 mesh of k-points centred on Γ, Gaussian smearing of 0.2 eV and a dipole correction. Each gas is one molecule in a box, at the same cutoff. Structures were converged on r²SCAN+rVV10's own forces, to 0.03 eV/Å unless a doubt says otherwise, by our optimiser, in which a learned potential only chooses the next point. Each energy is then a single point with a search for lower electronic states, magnetic ones included. The values in rev-vdW-DF2 and RPBE are such single points on r²SCAN+rVV10's structures, and not those methods' own minima or saddles. RPBE has no dispersion term, so can put a state that dispersion binds, as it does a large adsorbed molecule, far too high.", "search": "Paths were searched with the potential PET-MAD (PET-MAD-S 1.6, learned from r²SCAN without spin), with D3(BJ) added. From 9 choices of reacting atoms it relaxed 207 poses with the bonds half made, tried to climb from 32 of them to saddles, and drove the bonds from 20 other starts, and found 32 paths, repeats included. The choices were of these sorts: with the molecule's Si brought to an O atom bonded to three Mo, and its N to a Mo atom bonded to ten Mo and one O; with the molecule's Si brought to an O atom bonded to three Mo, and its N to a Mo atom bonded to ten Mo and two O; over one Mo atom; with the molecule's Si brought to a Mo atom bonded to ten Mo and one O, and its N to a Mo atom bonded to ten Mo and one O; with the molecule's Si brought to a Mo atom bonded to ten Mo and two O, and its N to a Mo atom bonded to ten Mo and one O; with the molecule's Si brought to a Mo atom bonded to ten Mo and one O, and its N to a Mo atom bonded to ten Mo and two O; with only the ligand brought to a Mo atom bonded to ten Mo and one O. A second learned potential made 184 further searches for saddles and relaxed 200 poses of the adsorbed gas. 7 of the lowest paths were then tried in DFT. The record gives one that runs downhill from the gas if there is one, and otherwise the lowest, preferring those without side reactions. Each saddle has a negative curvature in DFT, and was followed down on both sides. A lower path, or another reaction altogether, may exist. Any barrier between the gas and the path's start wasn't searched for in DFT.", "zero_point_terms": "They are harmonic, from the vibrations of 9 atoms at and around the reacting bonds, with all the others held. Each is for r²SCAN+rVV10's own states, and needn't suit a method whose value is between others. None is given for a value whose free molecule isn't wholly among those atoms. ", "warnings": "The optimiser's points go through the program's interface for dynamics, which can warn of a trajectory's energy whenever the search jumps to an unrelated structure. A real change of electronic state at a given structure shows against its single point, and is then listed as a doubt."}, "known_errors": ["This sort of step missed our check against measurements. Against 10 barriers from the gas to the dissociation of H₂, CH₄ and NH₃ on elemental metals, derived from experiments, r²SCAN+rVV10 was off by 0.34 eV on average (55% of their mean size), and too low in 9. Of 24 differences over 0.3 eV between those cases, r²SCAN+rVV10 had the right sign in 24, and was off by 0.26 eV (35%) on average. Most of the references are for a rigid face, where ours relaxes. That of H₂ on Ru is on the way in from the gas, where ours is a later saddle. No precursor was checked.", "In 97 random steps of this kind, searched with one potential, a second search with twice the tries found a path more than 0.1 eV lower, or one with no barrier, in 16, where barriers averaged 0.9 eV. Three slower ones hadn't ended, and neither search can find a mechanism that wasn't among its routes.", "On our structures, mostly of non-metals, VASP's single points repeated 133 of r²SCAN+rVV10's barriers to 0.008 eV on average (1% of their mean size), and 159 reaction energies to 0.012 eV (1%). A finer k-mesh moved such values by under 0.01 eV on average (under 1%), and by 0.17 eV at most.", "Energies are electronic ones, extrapolated to no smearing, with no zero-point, thermal or entropy terms and no spin–orbit coupling. They hold for this slab and coverage, and the slab's size wasn't varied for this case."], "reacting_bonds": {"site_and_mechanism": "with the molecule's Si brought to a Mo atom bonded to ten Mo and one O, and its N to a Mo atom bonded to ten Mo and two O", "bonds_to_break": ["Si73–N87"], "pairs_that_the_search_drew_together": ["Si73–Mo49", "N87–Mo61"]}, "outcome": "One saddle was found on the path.", "values": [{"quantity": "barrier", "definition": "The energy of the saddle less that of the path's start.", "eV": {"r²SCAN+rVV10": 0.52, "rev-vdW-DF2": 0.53, "RPBE": 0.93}, "agreement": "The slab's 2 methods with dispersion span 0.01 eV, or 2% of r²SCAN+rVV10's value.", "zero_point_term_to_add_eV": {"r²SCAN+rVV10": -0.03}}, {"quantity": "saddle's energy from the gas", "definition": "The energy of the saddle less that of the reactants apart. It's negative where the saddle lies below the gas's level.", "eV": {"r²SCAN+rVV10": -0.35, "rev-vdW-DF2": -0.15, "RPBE": 1.84}, "agreement": "The slab's 2 methods with dispersion agree on the sign, and span 0.20 eV, or 57% of r²SCAN+rVV10's value. RPBE, without dispersion, has the opposite sign to r²SCAN+rVV10."}, {"quantity": "reverse barrier", "definition": "The energy of the saddle less that of the path's end.", "eV": {"r²SCAN+rVV10": 1.35, "rev-vdW-DF2": 1.3, "RPBE": 1.34}, "agreement": "The slab's 2 methods with dispersion span 0.05 eV, or 4% of r²SCAN+rVV10's value.", "zero_point_term_to_add_eV": {"r²SCAN+rVV10": -0.03}}, {"quantity": "largest rise", "definition": "Each method's own largest rise from one state to a later one, between the reactants and the products, among the states that it calculated. In r²SCAN+rVV10 it's from the path's start to the saddle.", "eV": {"r²SCAN+rVV10": 0.52, "rev-vdW-DF2": 0.53, "RPBE": 1.84}, "agreement": "The slab's 2 methods with dispersion span 0.01 eV, or 2% of r²SCAN+rVV10's value.", "zero_point_term_to_add_eV": {"r²SCAN+rVV10": -0.03}}, {"quantity": "adsorption energy", "definition": "The energy of the path's start less that of the reactants apart. It's negative where the gas binds, before it reacts. Only places near the reacting sites were searched.", "eV": {"r²SCAN+rVV10": -0.87, "rev-vdW-DF2": -0.69, "RPBE": 0.9}, "agreement": "The slab's 2 methods with dispersion agree on the sign, and span 0.18 eV, or 21% of r²SCAN+rVV10's value. RPBE, without dispersion, has the opposite sign to r²SCAN+rVV10."}, {"quantity": "reaction energy", "definition": "The energy of the path's end less that of the reactants apart. It's negative where the step releases energy. The product is the minimum in which this path ends, and may not be the lowest.", "eV": {"r²SCAN+rVV10": -1.7, "rev-vdW-DF2": -1.45, "RPBE": 0.5}, "agreement": "The slab's 2 methods with dispersion agree on the sign, and span 0.25 eV, or 15% of r²SCAN+rVV10's value. RPBE, without dispersion, has the opposite sign to r²SCAN+rVV10."}, {"quantity": "reaction energy to the lowest product found", "definition": "The same equation's energy, to the lowest product of a separate search over sites and conformers, which a learned potential proposed and DFT relaxed. No path to that product was calculated. This case's series take this value. Its route or site, before it relaxed: with the molecule's Si brought to an O atom bonded to three Mo, and its N to a Mo atom bonded to ten Mo and one O. In it O65 is bonded to Si73, Mo53, Mo54 and Mo49; Si73 is bonded to O65, C82, C78 and C74; N87 is bonded to C88, C86, Mo50 and Mo62.", "eV": {"r²SCAN+rVV10": -2.1, "rev-vdW-DF2": -1.83, "RPBE": 0.13}, "agreement": "The slab's 2 methods with dispersion agree on the sign, and span 0.27 eV, or 13% of r²SCAN+rVV10's value. RPBE, without dispersion, has the opposite sign to r²SCAN+rVV10."}], "notes": ["No rate is given, since the barrier or the vibrations that were calculated don't support one."], "states": {"about": "All of these are r²SCAN+rVV10's, unless a key names another method. An atom's number is its place in the cell, and a bonded neighbour is any atom within about 1.3 times the sum of the covalent radii, which at a saddle can be a mere contact. Energies count from the surface before the step, with any arriving gas far away. An imaginary wavenumber is from DFT's curvature along a direction that the optimiser's model gave, so its size is a lower limit. Where a molecule has no bound empty level, its LUMO is a state of its box. A d band's centre is taken from 10 eV below the Fermi level to 5 eV above. The dipole is the whole cell's, and is positive where its positive end is on top.", "in_order": [{"state": "the surface before the step", "is": "a minimum", "bonded_neighbours_Å": {"Mo49": "O65 2.02, 10 Mo at 2.60 to 3.18", "Mo61": "O72 2.04, O69 2.05, 10 Mo at 2.60 to 3.17"}, "bader_charges_e": {"Mo49": 0.37, "Mo61": 0.62}, "work_function_eV": 5.17, "d_band_centres_from_the_fermi_level_eV": {"Mo49": -0.53, "Mo61": -0.45}, "dipole_e_Å": -0.25}, {"state": "the arriving gas", "is": "a molecule of SiC₅H₁₅N", "lengths_Å": {"Si73–N87": 1.73}, "bonded_neighbours_Å": {"Si73": "N87 1.73, C78 1.87, C74 1.87, C82 1.88", "N87": "C88 1.45, C86 1.45, Si73 1.73"}, "bader_charges_e": {"Si73": 3.02, "N87": -1.51}, "homo_lumo_gap_eV": {"r²SCAN+rVV10": 4.76}}, {"state": "the path's start", "is": "a minimum", "energy_eV": -0.87, "lengths_Å": {"Si73–N87": 1.84, "Si73–Mo49": 3.9, "N87–Mo61": 3.67}, "bonded_neighbours_Å": {"Mo49": "O65 2.07, 10 Mo at 2.60 to 3.32", "Mo61": "O69 2.05, O72 2.06, 10 Mo at 2.60 to 3.18", "Si73": "N87 1.84, C82 1.86, C78 1.86, C74 1.88", "N87": "C86 1.48, C88 1.49, Si73 1.84"}, "bader_charges_e": {"Mo49": 0.54, "Mo61": 0.61, "Si73": 2.97, "N87": -1.4, "sum over the atoms from the gas": 0.1}, "work_function_eV": 4.22, "dipole_e_Å": 0.34}, {"state": "the saddle", "is": "a saddle", "energy_eV": -0.35, "lengths_Å": {"Si73–N87": 2.18, "Si73–Mo49": 3.42, "N87–Mo61": 3.42}, "imaginary_wavenumber_per_cm": 52, "bonded_neighbours_Å": {"Mo49": "O65 2.16, N87 2.25, 10 Mo at 2.58 to 3.34", "Mo61": "O69 2.04, O72 2.05, 10 Mo at 2.58 to 3.17", "Si73": "O65 1.86, C82 1.88, C74 1.90, C78 1.93, N87 2.18", "N87": "C86 1.47, C88 1.48, Si73 2.18, Mo49 2.25"}, "bader_charges_e": {"Mo49": 0.58, "Mo61": 0.64, "Si73": 2.96, "N87": -1.23, "sum over the atoms from the gas": 0.26}, "work_function_eV": 4.5, "dipole_e_Å": 0.16, "other_bonds_since_the_reactants": "O65–Si73 formed"}, {"state": "the path's end", "is": "a minimum", "energy_eV": -1.7, "lengths_Å": {"Si73–N87": 4.0, "Si73–Mo49": 3.99, "N87–Mo61": 2.19}, "bonded_neighbours_Å": {"Mo49": "N87 2.16, O65 2.46, 10 Mo at 2.56 to 3.29", "Mo61": "O69 2.04, O72 2.09, N87 2.19, 10 Mo at 2.56 to 3.24", "Si73": "O65 1.71, C74 1.86, C78 1.86, C82 1.87", "N87": "C88 1.46, C86 1.47, Mo49 2.16, Mo61 2.19"}, "bader_charges_e": {"Mo49": 0.48, "Mo61": 0.89, "Si73": 3.02, "N87": -1.15, "sum over the atoms from the gas": 0.4}, "work_function_eV": 3.98, "dipole_e_Å": 0.49, "other_bonds_since_the_reactants": "Mo49–N87 and O65–Si73 formed, and Mo49–O65 parted"}]}, "structures": {"about": "Positions in Å of the reacting groups and the atoms that hold them, with the vacuum along +z. The slab is periodic in its plane, so two bonded atoms may be printed a cell apart. The minima and saddles are r²SCAN+rVV10's.", "the path's start": "Mo49 3.51 5.15 12.87; Mo61 0.92 5.09 12.69; O65 5.04 6.14 13.85; Si73 4.54 5.47 16.62; C74 4.16 4.79 18.34; H75 4.45 3.75 18.45; H76 4.75 5.37 19.05; H77 3.11 4.88 18.65; C78 6.30 4.94 16.33; H79 6.40 3.87 16.13; H80 6.84 5.15 17.26; H81 6.80 5.48 15.53; C82 4.37 7.32 16.74; H83 4.34 7.83 15.78; H84 5.24 7.70 17.29; H85 3.48 7.61 17.31; C86 3.11 3.34 15.79; N87 3.26 4.79 15.49; C88 1.99 5.45 15.87; H89 4.04 2.81 15.56; H90 2.29 2.92 15.21; H91 2.87 3.17 16.84; H92 1.99 6.50 15.55; H93 1.81 5.43 16.95; H94 1.14 4.94 15.40", "the saddle": "Mo49 3.48 5.13 12.90; Mo61 0.91 5.09 12.69; O65 5.07 6.10 13.98; Si73 5.15 5.78 15.81; C74 5.42 4.39 17.07; H75 5.74 3.45 16.60; H76 6.22 4.71 17.73; H77 4.55 4.18 17.69; C78 7.03 6.24 15.70; H79 7.64 5.45 15.25; H80 7.42 6.39 16.71; H81 7.21 7.17 15.15; C82 4.46 7.29 16.69; H83 4.06 8.04 16.01; H84 5.30 7.75 17.22; H85 3.70 7.05 17.43; C86 3.11 3.47 15.56; N87 3.30 4.86 15.13; C88 2.17 5.62 15.72; H89 3.95 2.84 15.25; H90 2.17 3.06 15.18; H91 3.04 3.41 16.65; H92 2.20 6.67 15.43; H93 2.23 5.57 16.81; H94 1.21 5.19 15.43", "the path's end": "Mo49 3.51 5.23 12.81; Mo61 0.96 5.10 12.77; O65 5.31 6.13 14.24; Si73 5.91 6.24 15.83; C74 6.05 4.54 16.58; H75 6.89 3.99 16.16; H76 6.23 4.66 17.66; H77 5.17 3.93 16.45; C78 7.60 7.03 15.85; H79 8.38 6.49 15.31; H80 7.92 7.05 16.90; H81 7.59 8.07 15.52; C82 4.85 7.36 16.89; H83 4.45 8.20 16.32; H84 5.51 7.77 17.66; H85 4.04 6.85 17.40; C86 2.35 4.30 15.55; N87 2.22 5.36 14.54; C88 1.91 6.58 15.29; H89 2.69 3.36 15.11; H90 1.39 4.12 16.04; H91 3.08 4.60 16.31; H92 1.71 7.45 14.63; H93 2.72 6.86 15.95; H94 0.99 6.45 15.86"}, "run_times": ["search for the step's paths with the learned potential PET-MAD and D3(BJ) (94 atoms): 1,540 s on 16 vCPUs (Intel Xeon).", "first guesses at the step's saddles with the learned potential PET-MAD and D3(BJ) (94 atoms): 262 s on 16 vCPUs (Intel Xeon).", "searches for saddles and their ends with a learned potential, and not DFT, 3 runs (94 atoms): 18 to 151 s each on one shared H100.", "turning groups about their bonds, with no energies: 2 s on 4 vCPUs (AMD EPYC).", "relaxations with a learned potential, and not DFT, 2 runs (94 atoms): 34 to 42 s each on one shared H100.", "checks of the proposed structures with the learned potential PET-MAD and D3(BJ), 2 runs (94 atoms): 16 to 87 s each on 8 vCPUs (Intel Xeon).", "r²SCAN+rVV10 relaxation in our DFT code, with the learned potential PET-MAD choosing the steps, 9 runs (72 to 94 atoms): 185 to 1,142 s each on 16 vCPUs (AMD EPYC, Intel Xeon, Intel Xeon 6975P-C).", "r²SCAN+rVV10 single point in our DFT code, with a search for lower electronic states, 12 runs (72 to 94 atoms): 671 to 2,708 s each on 16 vCPUs (AMD EPYC, AMD EPYC 9755, Intel Xeon).", "r²SCAN+rVV10 relaxation of a molecule in our DFT code, with the learned potential PET-MAD choosing the steps (22 atoms): 37 s on 8 vCPUs (AMD EPYC).", "r²SCAN+rVV10 single point of a molecule in our DFT code, with a search for lower electronic states (22 atoms): 52 s on 8 vCPUs (AMD EPYC).", "r²SCAN+rVV10 search for saddles and their ends in our DFT code, with the learned potential PET-MAD choosing the steps (94 atoms): 5,675 s on 16 vCPUs (AMD EPYC).", "search for the lowest product with the learned potential PET-MAD and D3(BJ) (94 atoms): 436 s on 16 vCPUs (AMD EPYC).", "rev-vdW-DF2 single point in our DFT code, with a search for lower electronic states, 2 runs (72 to 94 atoms): 294 to 1,051 s each on 16 vCPUs (AMD EPYC, Intel Xeon).", "RPBE single point in our DFT code, with a search for lower electronic states, 2 runs (72 to 94 atoms): 499 to 592 s each on 16 vCPUs (Intel Xeon).", "rev-vdW-DF2 single point of a molecule in our DFT code, with a search for lower electronic states (22 atoms): 30 s on 8 vCPUs (AMD EPYC).", "RPBE single point of a molecule in our DFT code, with a search for lower electronic states (22 atoms): 18 s on 8 vCPUs (AMD EPYC).", "rev-vdW-DF2 single points on 3 structures in our DFT code, with a search for lower electronic states (94 atoms): 1,244 s on 16 vCPUs (AMD EPYC).", "RPBE single points on 3 structures in our DFT code, with a search for lower electronic states (94 atoms): 2,460 s on 16 vCPUs (Intel Xeon).", "r²SCAN+rVV10 force constants by finite differences in our DFT code, 4 runs (72 to 94 atoms): 608 to 5,640 s each on 16 vCPUs (AMD EPYC, Intel Xeon).", "r²SCAN+rVV10 force constants by finite differences in our DFT code (22 atoms): 278 s on 8 vCPUs (AMD EPYC)."]}